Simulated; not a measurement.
{"formula": "Ba2TiSi2O8", "space_group": "P4bm", "property": "point defect", "of": {"defect": "O vacancy", "site": ["O", "2a", 0, 0, 0.7833]}, "method": {"name": "DD-RSH-CAM supercell at one k-point, with the atoms held where r²SCAN left them after a search in PBEsol, and corrected for its size", "program": "Our DFT code for the hybrid's energies, with VASP 6.6.1 for the search and the defect's orbitals, our DFT code for the band gap and the permittivities, and pydefect 0.10.1 for the correction", "known_error": "Seven anion vacancies' levels were 0.2 eV from measured ones on average. Those checks against measurement, and any on this hybrid's levels in the notes, took its energies from VASP, and weren't repeated with our DFT code's, which are used here."}, "notes": ["Only the nearest neighbours are listed, so longer bonds may be left out.", "The remaining notes are on the crystal's structure and ground state.", "In a wide-gap oxide of Ti, V, Nb, Ta, Mo or W, the gap in r²SCAN is typically 0 to 15% below the measured edge of absorption, by our tests."], "caution": "Some of these results are doubtful; see the notes after them.", "values": {"host_band_gap_eV": 8.4, "stable_charges": [2, 1, 0], "further_charges_may_be_stable": true, "transition_levels": [{"charges": "+2/+1", "above_valence_band_eV": 4.8, "below_conduction_band_eV": 3.6}, {"charges": "+1/0", "above_valence_band_eV": 6.35, "below_conduction_band_eV": 2.05}]}, "structure": {"cell": {"a": 8.552, "c": 5.214}, "sites": [["Ba", "4c", 0.1731, 0.6731, 0], ["Ti", "2a", 0, 0, 0.4596], ["Si", "4c", 0.3719, 0.8719, 0.4831], ["O", "2a", 0, 0, 0.7833], ["O", "2b", 0.5, 0, 0.3673], ["O", "4c", 0.3736, 0.8736, 0.7884], ["O", "8d", 0.0772, 0.2073, 0.3518]], "relaxed_in": "r²SCAN", "starting_structure": "a measured one from the Crystallography Open Database"}, "ground_state": {"method": "r²SCAN", "program": "our DFT code", "energy_above_hull_meV_per_atom": 0, "magnetic_order": "none"}, "notes_on_the_results": {"notes": ["Charges from +2 to 0 were calculated, in a supercell of 52 atoms whose images lie 10.0 Å apart. There, at one mean-value k-point, away from Γ, VASP relaxed eight defect structures with PBEsol, and then, with r²SCAN, the best at each charge that the defect held. A relaxation stops, often at its first step in the second functional, once it is predicted to gain under 4 meV more in the first or 8 meV in the second, and that gain is counted. One that runs out of steps may have up to 50 meV left. The size correction (after Kumagai and Oba) uses a static permittivity of 8.1 to 16.4 by axis. Of three sites it is on the one that is lowest at a charge of +2, by 2.89 and 4.59 eV in PBEsol. Its other charges were started only there, and on another site its levels may differ. Of the four sites that O has, only three were calculated.", "VASP then ran DD-RSH-CAM on three of the defect's structures and on the perfect cell, with the atoms held. Those are the states that were stable in r²SCAN or might become so, and the hybrid hasn't tested any other charge. The valence-band top is the perfect cell's highest level, moved by r²SCAN's step from its k-point to the true top, and the gap of 8.4 eV is DD-RSH-CAM's by our DFT code. DD-RSH-CAM's share of exact exchange falls from 100% at short range to 32% at long range, which is the inverse of the crystal's electronic permittivity, and is half way between at 0.3 Å. Where a band edge is made of d levels whose shell isn't full, DD-RSH-CAM's gap can be far too wide: by 1 to 3 eV in the monoxides from MnO to NiO (Liu et al., 2020, J. Phys.: Condens. Matter 32, 015502). In our tests it is 0.7 eV too wide in TiO₂, whose shell is empty, and in LiCoO₂, whose cobalt has no moment, it is 6.5 eV where HSE06 gives 4.2. Our DFT code then ran each of VASP's DD-RSH-CAM supercells again, with its own PAW files, starting from VASP's spins, and sought no other spin. The hybrid's energies and forces, the potentials for its size corrections and the perfect cell's levels are all our DFT code's. VASP's runs give only the shapes and heights of the defect's orbitals, which decide whether a state counts, and the atoms' shares of the spin.", "As the Fermi level rises through the gap, the defect's charge goes from +2 to +1, then 0. (+2/+1) lies 4.80 eV above the valence-band top and 3.60 eV below the conduction-band bottom. (+1/0) lies 6.35 eV above the valence-band top and 2.05 eV below the conduction-band bottom. No negative state was found to be stable in the gap.", "Counting from the valence-band top, the study from r²SCAN's energies, in HSE06's gap of 5.8 eV, has (+2/+1) at 3.96 eV; (+1/0) at 4.88 eV. That puts (+2/+1) 1.89 eV and (+1/0) 0.96 eV below HSE06's conduction-band bottom.", "At a charge of +2, one Ti atom nearby moves 1.3 Å away from the site, and then has 5 O at 1.90 Å. At a charge of +1, with one unpaired electron and 95% of the atoms' spin on one Ti, one Ti atom nearby moves 1.3 Å away from the site, and then has 5 O at 1.87 to 1.95 Å. At a charge of 0, its nearest Ti (at first 1.69 Å away) moves about 0.25 Å outwards.", "At a charge of +1, DD-RSH-CAM leaves a force of 4.6 eV/Å, net of any in the perfect cell, on an atom, so that state might gain up to some tenths of an eV by relaxing.", "No run was made at a negative charge, since the search stops where PBEsol shows no level of the defect's own for more electrons, so such a state isn't ruled out."]}, "run_times": {"this_property": ["Our DFT code, r²SCAN DFPT permittivity and Born charges with their ground state (26 atoms, 24 k-points, further k-points of its own for the field's response): 20 s on 16 vCPUs (AMD EPYC).", "Our DFT code, RPA@r²SCAN dielectric matrix at one q-point with its ground state (26 atoms, 2 k-points, 1,591 empty bands, 150 eV screening cutoff): 42 s on 16 vCPUs (AMD EPYC).", "Our DFT code, DD-RSH-CAM single point (26 atoms, 16 k-points): 67 s on 16 vCPUs (AMD EPYC).", "Our DFT code, DD-RSH-CAM's screened stand-in single point with band energies (26 atoms, 16 k-points, bands at 5 k-points): 2.4 min on 16 vCPUs (AMD EPYC).", "Our DFT code, r²SCAN single point (26 atoms, 24 k-points): 9 s on 4 vCPUs (Intel Xeon 6975P-C).", "Our DFT code, HSE06 single point with band energies (26 atoms, 16 k-points, bands at 5 k-points): 2.0 min on 16 vCPUs (AMD EPYC).", "Our DFT code, r²SCAN single point with band energies (26 atoms, 54 k-points, bands at 4 k-points): 25 s on 4 vCPUs (Intel Xeon 6975P-C).", "Our DFT code, r²SCAN DFPT Γ-point phonons, permittivity and Born charges with their ground state (26 atoms, 24 k-points, further k-points of its own for the field's response): 98 s on 16 vCPUs (AMD EPYC).", "pydefect, finite-size charge corrections, 12 runs: 1 to 4 s each on 4 vCPUs, summing to 26 s.", "Our DFT code, DD-RSH-CAM single point of a supercell, 4 runs (1 k-point): from 59 s (52 atoms) to 9.1 min (51 atoms) on 4 vCPUs (Intel Xeon), summing to 22 min.", "Its runs, timed or not, include those on the perfect crystal, and the semilocal search for the defect's structures."]}}